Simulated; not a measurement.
{"film": "amorphous In–W–Zn oxide (In:W:Zn = 3:1:2)", "atoms_in_a_cell": {"In": 30, "W": 10, "Zn": 20, "O": 95}, "method": "Plane-wave PAW calculations in our DFT code, on periodic amorphous cells of 52 to 72 metal atoms, which a learned potential quenched and r²SCAN relaxed. The other methods are single points there, and the nuclei are at rest. DD-PBE0 has 1/ε∞ of exact exchange, and HISS is a double range-separated hybrid. DD-RSH-CAM has Thomas and Fermi's range here, counting any filled outer d shells, which isn't fitted to ε(q) as the published method's is. In the gaps that share is 0.254 and that range 1.26 Å⁻¹, while for ε∞ DD-PBE0's share is 1.11 over r²SCAN's ε∞ of the cell. The structures are from the one k-point (¼, ¼, ¼), and the levels and masses from a 2×2×2 mesh that includes Γ. Permittivities are by perturbation theory, with the field on a shifted 2×2×2 mesh in r²SCAN, and at that one k-point in DD-PBE0, which lowered a hybrid's ε∞ by 1% in a cell of InGaZnO₄. The middle of the smooth cutoff is at 540 eV, or 510 in the hybrids and 570 in TASK, and the ageing's trials were at 330.", "film's_making": "The film is modelled by 6 cubic and periodic cells of 155 atoms, with no surface and no hydrogen of their own. They're fully oxidised (In at +3, W at +6, Zn at +2), so no cation dopes them, and they have no carriers. A learned potential cooled each from a melt, at 30 K/ps from 1,900 to 700 K, at no pressure. Its cations began mixed at random, and cells so small can't show whether they would separate. r²SCAN relaxed the cells to zero pressure, though a cube keeps a shear stress, mostly of 1 to 2 GPa, and aged them: it put a vacancy (neutral, and +2) or a proton at each O, or a hydride beside each metal atom, relaxed, undid that and relaxed again, and kept forms that were over 0.04 eV lower with no O–O or metal–metal bond. A wider search can still find lower ones. A sputtered or ALD film isn't made so, and its structure may differ.", "definitions": "The gap is from the highest filled level to the lowest empty one. The former is a localised tail state, so it isn't a Tauc gap. An edge's zero is the electrostatic potential within 0.5 Å of the O nuclei, less the free atom's, as a mean. It depends on the PAW datasets, so only changes between films in one method mean anything. Those aren't band offsets, since the zero moves with O's neighbours, as a core level does. The mass is the mean of three at the conduction band's minimum, with no carriers. The ions' part is harmonic and at fixed strain, and one soft mode can raise it greatly, so a film's is its cells' median. A metal atom is bonded to each O within 2.65 Å for In, 2.55 Å for W and 2.5 Å for Zn. The number of atoms that a state is spread over is the inverse of the sum of their shares' squares. Bragg strength is the mean of the three largest |⟨exp(ik·r)⟩|², and crystal-like atoms are counted by Steinhardt's q₆, each for the more ordered of the cations and the anions. A cell that passed 0.35 or 25% was dropped.", "known_errors": "The following tests are of the same methods in amorphous In–Ga–Zn oxides, and not in this film. In one cell of InGaZnO₄, Γ alone gave gaps within 0.05 eV (1.1%) of this mesh's in r²SCAN, TASK, HSE06, PBE0, DD-RSH-CAM and G₀W₀, and finer meshes raised r²SCAN's ε∞ by 0.4%. G₀W₀'s gap there, at Γ, was 21% wider from HSE06 than from r²SCAN. Before any ageing, eight cells of InGaZnO₄ that were three times as large had mean gaps at Γ 11 ± 4% narrower in r²SCAN and 7 ± 2% in HSE06 than eight of 168 atoms (with standard errors). So the gap isn't converged in size, probably since a larger cell holds a deeper tail state. In r²SCAN those cells were 1.3 ± 0.8% denser, and their mean bonds 0.1 to 0.2% longer. For ten cells drawn at random across the films, r²SCAN in VASP (at 600 eV, with its own PAW datasets) gave gaps at Γ 1.2 to 2.7% narrower than our DFT code's, and pressures of 0.8 to 1.1 GPa, which our DFT code's stiffnesses turn into 0.8 to 1.2% more volume. With harder datasets, at 750 eV and Γ alone, one of them had −0.6 GPa.", "lab_check": "Measured amorphous oxides with Sn, Si or Mg were compared with the nearest of our films, or with a mean of two. Films with W, Al, Hf or any other added cation weren't checked, nor were any masses, edges or permittivities. Four densities, of In–Si and In–Sn oxides, were 7.2% off in r²SCAN (root mean square), and their changes by 60% of the measured ones, which misses our bars of 5 and 50%. In–Si's three were 5 to 9% too high and In–Sn's 4% too low, but they were measured in different ways. With no bar set, ours were 16 and 21% denser than an ALD Sn–Zn oxide and SnO₂ from solution. The peaks of nine In–O, Sn–O and Zn–O bond lengths were 0.8% off (root mean square), within our bar of 2%. Against six measured gaps of oxides with Sn or Mg, HSE06's were 17 to 45% too narrow (31% on average), which misses our bar of 15%, r²SCAN's 63% and TASK's 36%, while DD-RSH-CAM's were on average 18% too wide. HISS's and DD-PBE0's were 12 and 15% off, either way (root mean squares). No method gave the changes from film to film better than guessing none, though the papers' ways of reading a gap differ by about as much as their films do. A measured gap is an extrapolated onset, which leaves out the tail states that set these.", "cell": 3, "structure_in_r²SCAN": {"cube's_side_Å": 12.6122, "positions_Å": ["In 6.658 10.708 3.683", "In 6.824 0.273 10.003", "In 6.223 6.462 12.242", "In 11.502 3.077 10.857", "In 10.296 10.339 4.142", "In 5.598 3.096 7.978", "In 2.001 4.050 7.880", "In 4.591 4.699 5.076", "In 4.977 1.041 5.072", "In 3.081 11.199 3.771", "In 10.975 0.976 1.272", "In 1.462 5.822 4.544", "In 8.175 10.895 0.838", "In 7.383 5.498 6.830", "In 0.988 9.193 11.642", "In 6.146 3.902 2.288", "In 5.594 2.814 11.840", "In 9.913 0.058 10.751", "In 6.344 7.880 9.018", "In 3.178 11.150 10.135", "In 1.772 2.514 4.974", "In 5.458 10.813 7.486", "In 8.813 5.455 1.109", "In 10.787 6.636 5.670", "In 11.585 10.674 1.055", "In 8.206 8.998 6.365", "In 12.578 12.457 4.319", "In 0.774 0.312 10.702", "In 3.724 7.247 7.253", "In 0.757 9.245 5.567", "W 2.287 12.473 7.250", "W 8.206 1.182 3.603", "W 0.538 7.551 8.180", "W 11.830 4.209 2.915", "W 8.305 12.290 6.449", "W 3.665 8.026 3.613", "W 9.982 7.989 11.722", "W 6.968 7.001 3.569", "W 1.885 12.404 1.020", "W 1.849 3.834 11.920", "Zn 12.117 1.628 8.030", "Zn 8.826 4.418 4.278", "Zn 11.354 4.569 8.284", "Zn 8.907 10.180 9.366", "Zn 3.976 7.899 10.938", "Zn 4.239 10.021 0.593", "Zn 10.842 2.742 5.548", "Zn 6.333 10.214 11.169", "Zn 9.698 8.318 2.140", "Zn 4.157 5.184 10.164", "Zn 2.651 6.481 0.945", "Zn 3.509 1.967 9.797", "Zn 0.815 8.597 2.155", "Zn 8.801 5.588 10.029", "Zn 8.399 2.124 0.098", "Zn 12.172 10.819 8.668", "Zn 3.449 2.558 2.311", "Zn 12.185 6.252 0.051", "Zn 5.863 0.337 1.124", "Zn 9.074 2.631 8.447", "O 0.885 10.840 10.248", "O 11.945 2.616 2.095", "O 9.319 0.925 7.083", "O 8.829 8.927 0.382", "O 11.465 4.582 4.734", "O 11.705 6.394 7.754", "O 1.829 6.170 7.906", "O 6.737 6.071 1.690", "O 7.763 6.436 8.638", "O 5.009 6.711 3.640", "O 1.907 11.818 5.541", "O 8.331 6.325 11.785", "O 5.796 4.713 11.079", "O 6.585 8.658 3.051", "O 2.494 0.483 9.310", "O 6.703 2.168 3.451", "O 4.352 6.912 9.308", "O 11.214 12.057 2.742", "O 0.306 3.418 8.788", "O 12.600 4.445 12.050", "O 2.164 6.956 2.839", "O 3.463 11.523 1.571", "O 4.263 4.123 3.142", "O 5.264 11.233 9.752", "O 6.036 8.315 11.060", "O 10.502 11.142 9.486", "O 12.456 1.693 5.154", "O 9.098 8.440 10.264", "O 3.950 8.665 1.952", "O 9.101 12.344 4.519", "O 5.096 2.209 1.228", "O 3.209 1.479 3.981", "O 9.237 5.339 5.938", "O 7.532 3.616 7.758", "O 2.763 10.909 8.065", "O 0.067 12.598 0.292", "O 1.048 3.988 3.570", "O 3.204 9.534 11.515", "O 3.112 6.965 5.224", "O 10.238 1.939 12.153", "O 4.147 6.651 12.396", "O 11.008 6.683 11.009", "O 2.170 1.517 1.263", "O 12.313 5.627 2.030", "O 11.623 1.116 9.903", "O 2.236 1.734 6.990", "O 7.535 9.446 8.257", "O 6.026 10.897 0.427", "O 8.588 1.373 9.836", "O 10.778 2.937 7.400", "O 4.977 11.932 3.857", "O 2.568 12.289 11.898", "O 7.293 12.329 2.402", "O 6.921 10.560 5.728", "O 9.043 1.536 2.023", "O 7.070 0.622 5.281", "O 7.068 12.247 7.841", "O 7.579 3.751 0.716", "O 8.702 10.072 2.853", "O 5.490 1.874 9.733", "O 0.092 7.240 5.208", "O 3.415 2.808 11.553", "O 2.344 4.460 0.900", "O 7.973 11.268 10.860", "O 5.067 8.803 7.557", "O 10.047 4.155 9.735", "O 1.378 12.128 2.847", "O 1.906 8.487 7.175", "O 1.907 9.331 3.779", "O 6.928 4.981 4.109", "O 8.730 6.886 3.096", "O 0.816 7.854 9.888", "O 9.973 11.844 0.225", "O 9.383 10.848 6.606", "O 4.277 9.387 4.596", "O 3.783 3.719 8.825", "O 1.030 7.535 0.367", "O 5.249 5.616 6.814", "O 2.234 5.066 10.701", "O 11.995 10.717 5.218", "O 9.930 4.417 2.620", "O 6.835 1.091 12.107", "O 9.893 8.479 5.304", "O 7.187 7.325 5.382", "O 1.044 10.283 0.879", "O 9.200 2.452 4.534", "O 11.455 9.157 2.541", "O 0.899 2.277 11.401", "O 4.258 12.514 6.808", "O 0.429 12.445 7.718", "O 12.218 9.077 7.688", "O 2.419 4.341 5.827", "O 5.050 2.859 6.021", "O 10.325 6.879 0.815", "O 11.359 9.227 11.968"], "greatest_shear_stress_from_being_held_cubic_GPa": 1.0}, "network_in_r²SCAN": {"percent_of_atoms_by_their_number_of_bonds": {"In": {"4": 3, "5": 40, "6": 57}, "W": {"5": 30, "6": 70}, "Zn": {"3": 5, "4": 75, "5": 20}, "O": {"2": 15, "3": 49, "4": 35, "5": 1}}, "bonds'_quartiles_Å": {"In–O": [2.105, 2.148, 2.244], "W–O": [1.822, 1.896, 1.981], "Zn–O": [1.946, 1.997, 2.05]}, "percent_of_linked_polyhedra_that_share": {"a corner": 78, "an edge": 21, "a face": 1}, "radius_of_a_cell's_widest_void_to_the_nuclei_Å": 2.4, "Bragg_strength": 0.15, "percent_of_crystal-like_atoms": 0, "mean_Bader_charges_e": {"In": 1.95, "W": 3.07, "Zn": 1.34, "O": -1.22}}, "edge_states_in_HSE06": {"highest_filled": {"atoms_that_it_is_spread_over": 16, "percent_on": {"In": 2, "W": 1, "Zn": 11, "O": 87}}, "lowest_empty": {"atoms_that_it_is_spread_over": 125, "percent_on": {"In": 32, "W": 3, "Zn": 12, "O": 53}}}, "warnings_on_these_values": ["permittivities: soft_polar_mode", "DD-PBE0's ε∞: coarse_field_mesh"], "values": {"gap, in eV": {"r²SCAN": 1.84, "TASK": 2.76, "HSE06": 2.94, "HISS": 3.83, "DD-PBE0": 3.7, "DD-RSH-CAM": 4.5}, "valence edge against a reference at the O atoms, in eV": {"r²SCAN": -10.06, "TASK": -10.54, "HSE06": -10.86, "HISS": -11.87, "DD-PBE0": -11.3, "DD-RSH-CAM": -12.1}, "conduction edge against a reference at the O atoms, in eV": {"r²SCAN": -8.22, "TASK": -7.78, "HSE06": -7.92, "HISS": -8.04, "DD-PBE0": -7.61, "DD-RSH-CAM": -7.59}, "electron's effective mass, in m₀": {"r²SCAN": 0.343, "TASK": 0.429, "HSE06": 0.357}, "optical permittivity ε∞": {"r²SCAN": 4.41, "DD-PBE0": 3.97}, "ions' part of the static permittivity": {"r²SCAN": 14.6}, "density, in g/cm³": {"r²SCAN": 6.71}, "mean In–O bond, in Å": {"r²SCAN": 2.185}, "mean W–O bond, in Å": {"r²SCAN": 1.928}, "mean Zn–O bond, in Å": {"r²SCAN": 2.005}, "mean number of bonds of In": {"r²SCAN": 5.53}, "mean number of bonds of W": {"r²SCAN": 5.7}, "mean number of bonds of Zn": {"r²SCAN": 4.15}, "mean number of bonds of O": {"r²SCAN": 3.22}}, "ageing_in_r²SCAN": {"trials": 488, "distinct_lower_forms_found,_summed_over_their_rounds": 1, "lower_forms_taken": 1, "each_cell's_fall_in_energy_eV": [0.05], "like_trials_afterwards_at_random_sites": 24, "falls_of_over_0.04_eV_in_those": []}, "note_on_the_runs": "A run of the ageing, or of its test, holds up to about 50 relaxations, of which only the longest gives the steps and atoms below. A figure in a warning there is one run's.", "run_times": ["anneals by molecular dynamics, and relaxations with a learned potential, and not DFT, 3 runs (155 atoms): 116 to 823 s each on one shared H100.", "r²SCAN relaxation of the atoms and the volume, in our DFT code, 2 runs (155 atoms): 52 to 91 s each on 16 vCPUs (AMD EPYC, Intel Xeon).", "rough r²SCAN relaxations that age the cell, in our DFT code, 163 runs (154 to 156 atoms): 217 to 1,934 s each on 8 vCPUs (AMD EPYC, Intel Xeon).", "r²SCAN relaxations of the ageing's lower forms, in our DFT code (155 atoms): 76 s on 16 vCPUs (Intel Xeon).", "permittivities by perturbation theory, in r²SCAN and then DD-PBE0, in our DFT code (155 atoms): 83 s on one H100.", "single points in r²SCAN, TASK, HSE06, HISS, DD-PBE0, DD-RSH-CAM, with the search for lower states, in our DFT code (155 atoms): 164 s on one H100.", "effective masses by perturbation theory, in r²SCAN, TASK and HSE06, in our DFT code (155 atoms): 22 s on one H100.", "r²SCAN relaxations that test the cell's ageing, in our DFT code (155 atoms): 4,417 s on 16 vCPUs (Intel Xeon)."]}